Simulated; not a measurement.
{"formula": "Pt9Sn2Sb", "space_group": "P4/mmm", "property": "plasma frequency and Fermi velocity", "method": {"name": "r²SCAN", "program": "The DFT code and BoltzTraP2 26.3.1", "known_error": "In our tests on 28 metals, its plasma frequencies missed the measured ones by 13% in the median and were mostly too high, most of all in the magnets Fe and FeSn, at 1.7 and 2.6 times the measured."}, "notes": ["BoltzTraP2 interpolated the bands from 115 irreducible k-points. The sums over the Fermi surface are at 300 K, without spin–orbit coupling. The plasma frequency is Drude's, unscreened. All electrons are taken to have one mean free path λ, which isn't calculated. Correlations that make electrons heavier are left out."], "values": {"plasma_frequency_eV": 2.58, "rms_fermi_velocity_1e5_m_per_s": 3.89, "resistivity_times_mean_free_path_1e-16_ohm_m2": 30.6, "lowest_plasma_frequency_eV": 2.12, "highest_plasma_frequency_eV": 2.78, "resistivity_times_mean_free_path_along_best_axis_1e-16_ohm_m2": 27.0, "resistivity_times_mean_free_path_along_worst_axis_1e-16_ohm_m2": 41.4}, "structure": {"cell": {"a": 4.037, "c": 12.087}, "sites": [["Pt", "1a", 0, 0, 0], ["Pt", "2e", 0, 0.5, 0.5], ["Pt", "2g", 0, 0, 0.3329], ["Pt", "4i", 0, 0.5, 0.1674], ["Sn", "2h", 0.5, 0.5, 0.3355], ["Sb", "1c", 0.5, 0.5, 0]], "relaxed_in": "r²SCAN", "starting_structure": "a calculated one from the Alexandria database"}, "ground_state": {"method": "r²SCAN", "program": "dft", "energy_above_hull_meV_per_atom": 51, "magnetic_order": "none"}, "notes_on_the_results": {"notes": ["The plasma frequency is 2.78 eV in the ab plane and 2.12 along c, with a root mean square of 2.58. On their own k-mesh, these sums have 0.28 states per eV and atom at the Fermi level.", "The resistivity times λ is 27.0 × 10⁻¹⁶ Ω m² in the ab plane and 41.4 along c, with a harmonic mean of 30.6."]}, "run_times": {"this_property": ["r²SCAN single point with band energies (12 atoms, 256 k-points, bands at 50 k-points): 29 s on 4 vCPUs (AMD EPYC).", "r²SCAN single point with band energies, 2 runs (12 atoms, 256 k-points): 11 s (bands at 115 k-points) and 30 s (bands at 320 k-points) on 16 vCPUs (AMD EPYC).", "BoltzTraP2, band interpolation and Boltzmann transport, 2 runs (12 atoms): 3 s (8 bands, 50 irreducible k-points) and 4 s (10 bands, 115 irreducible k-points) on 4 vCPUs (AMD EPYC).", "Together these used 13 vCPU-minutes."]}}